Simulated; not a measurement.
{"step": "SiI4* → SiI3* + I*", "face": "NbSi₂(10-12)", "about": "Part of a network of reactions for the thermal atomic layer deposition of NbSi2 on itself. The slab was cut from the crystal at rev-vdW-DF2's lattice (a = 4.810, c = 6.607 Å), and is 7.6 Å thick, with its lowest 52% of atoms held and Si outermost. In rev-vdW-DF2 it had the lowest surface energy, by only 1 to 3%, of 24 endings of 6 low-index faces that aren't polar, each in its smallest cell, at chemical potentials midway between those of the film's equilibria with its two neighbouring solids. In rev-vdW-DF2's tests of this slab with Cl, CO and an adatom, a finer k-mesh than the energies' moved an energy of adsorption by up to 0.006 eV (0.5%), a wider cell (where the site was the same) by 0.01 eV (1.0%), and more held layers by 0.03 eV (2.5%), where the percentages are of those energies' mean size.", "method": "Plane-wave PAW DFT in our DFT code. rev-vdW-DF2 made the structures and vibrations, from starts that learned potentials proposed, and r²SCAN+rVV10, optB88-vdW and RPBE are single points on those structures. optB88-vdW is close kin to rev-vdW-DF2, so their agreement shows little, and RPBE has no dispersion, so it binds large fragments too weakly. A star marks what is adsorbed. Each fragment is alone in its cell on a clean face, where a film that grows is crowded and rough. Energies are electronic, with no zero-point energy unless they say so. The slab is Nb27Si60, with its lowest 45 atoms held, in a cell of 1.53 nm² by 27.5 Å, with a dipole correction. Its k-mesh is 2×2 shifted for structures and 3×3 shifted for energies, which are extrapolated from a Gaussian smearing of 0.2 eV. Each energy had a search for lower electronic states. rev-vdW-DF2's also tested for a magnet, and the other methods have spin only where it found one. Wavenumbers are with the slab held still, so by the reduced mass the stretch of a bond to one of its atoms is too low, by up to about half where that atom is much the lighter. Reactants and products are each at their lowest found, and apart, from runs that aren't among those timed here. For a metal complex that any cycle doses, a whole silane, H2, O2, O3 and N2O, that is only among the forms in which it lands from the gas. Free molecules and solids were relaxed in rev-vdW-DF2 too, in cells and meshes of their own, and each method has one cutoff for them and the slab. Atoms count as bonded within 1.22 times the sum of their covalent radii plus 0.1 Å, and hollows of different stacking aren't told apart.", "search": "The learned potential PET-MAD began 18 scans and 40 guesses with the bonds half made, and refined the lowest, which it also tried at 24 other places. Another learned potential climbed from 32 copies of the lowest tops. DFT tried 2 of the lowest paths, and a lower one may exist. Moves between sites and conformers are taken to be faster than the step. One calculator jumped between all these structures, which is the likely cause of any warning on its trajectory's energy.", "known_errors": ["Against 15 barriers of small molecules on Ru, Rh, Ir and NiAl, derived from measurements (three are those of functionals that match molecular beams, one of them RPBE), the mean absolute error was 0.41 eV (46% of the mean size) in rev-vdW-DF2, 0.50 (55%) in r²SCAN+rVV10, 0.35 (39%) in optB88-vdW and 0.16 (18%) in RPBE. On average rev-vdW-DF2 put the 7 from the gas 0.56 eV (77%) too low, the 5 splittings on the surface 0.29 eV (31%) too low and the 3 recombinations 0.28 eV (22%) too high. In rev-vdW-DF2, 29 differences between them of over 0.2 eV (0.87 on average) were 58% off, and 86% had the right sign. So rev-vdW-DF2 missed our pass mark (0.2 eV and 25%, with differences under 50% off and 85% right in sign). RPBE met it. Trends between faces are barely tested. No measured case had a halogen, a precursor or a large ligand, or was on Mo or a silicide.", "A random 162 steps were searched again on PET-MAD alone, about three times as hard and from another seed. In rev-vdW-DF2 its top was over 0.1 eV lower (about 14% of a typical barrier) in 24, and that much higher in 11. Only 10 of the lower ones were converged saddles that lead to the products, and those were at most 0.5 eV lower.", "As a test of the program alone, VASP made r²SCAN+rVV10 single points on the same structures for 1099 steps of smaller fragments without spin. Its barriers differed from our DFT code's by a mean 0.004 eV (0.6% of their mean size), and by at most 0.03."], "outcome": "The top is a saddle that was converged on DFT's forces, with a negative curvature along its mode. DFT relaxations from its two sides gave the structures before and after it. Those could stop at 0.05 eV/Å, so either may be a shelf and no true minimum.", "top_above_the_reactants_eV": {"rev-vdW-DF2": 0.16, "r²SCAN+rVV10": 0.32, "optB88-vdW": 0.15, "RPBE": 0.21, "range": "0.17 eV, 81% of their mean size (0.17 eV without RPBE)"}, "top_above_the_free_molecule_eV": {"rev-vdW-DF2": -0.78, "r²SCAN+rVV10": -0.54, "optB88-vdW": -0.84, "RPBE": 0.52, "range": "1.36 eV, 203% of their mean size (0.30 eV without RPBE)", "signs": "differ, but only by RPBE's"}, "reaction_energy_eV": {"rev-vdW-DF2": -1.67, "r²SCAN+rVV10": -1.73, "optB88-vdW": -1.58, "RPBE": -1.37, "range": "0.36 eV, 23% of their mean size (0.15 eV without RPBE)", "signs": "agree"}, "rates": {"about": "By transition-state theory, at kT/h over the highest in free energy of the top and the two sides, with no tunnelling, diffusion or count of equivalent paths. Where two fragments meet, a constant is per site, and is to be multiplied by both coverages. The adsorbate's atoms vibrate harmonically on a rigid slab, with imaginary modes and those under 50 cm⁻¹ raised to that, which understates the entropy of what is loosely bound.", "°C": [200, 300, 400], "forward": {"rev-vdW-DF2_zero_point_change_to_the_top_eV": -0.01, "rev-vdW-DF2_prefactor_over_the_top_at_300_°C_per_s": "4.2e+12", "log10_rate_constant_per_s": {"rev-vdW-DF2": [11.1, 11.4, 11.6], "r²SCAN+rVV10": [9.4, 10.0, 10.4], "optB88-vdW": [11.2, 11.4, 11.6], "RPBE": [10.5, 10.9, 11.2], "range": [1.8, 1.4, 1.2], "range_without_RPBE": [1.8, 1.4, 1.2]}}, "backward": {"rev-vdW-DF2_zero_point_change_to_the_top_eV": -0.01, "rev-vdW-DF2_prefactor_over_the_top_at_300_°C_per_s": "5.0e+12", "log10_rate_constant_per_s": {"rev-vdW-DF2": [-6.8, -3.3, -1.0], "r²SCAN+rVV10": [-9.1, -5.3, -2.6], "optB88-vdW": [-5.7, -2.5, -0.2], "RPBE": [-4.1, -1.2, 0.9], "range": [5.0, 4.1, 3.5], "range_without_RPBE": [3.4, 2.8, 2.4]}}, "from_the_gas": {"about": "Of an ideal gas that is trapped at every collision, and then either leaves or takes this step, on 15 sites a nm².", "collisions_per_site_and_s_at_10_Pa": [3500.0, 3200.0, 2900.0], "log10_chance_per_collision": {"rev-vdW-DF2": [0.0, 0.0, 0.0], "r²SCAN+rVV10": [0.0, -0.2, -0.5], "optB88-vdW": [0.0, 0.0, 0.0], "RPBE": [-10.2, -9.1, -8.2], "range": [10.2, 9.1, 8.2], "range_without_RPBE": [0.0, 0.2, 0.5]}}}, "in_rev-vdW-DF2": {"apart": {"SiI4*": "I to 1 Nb", "I*": "I to 1 Nb and 1 Si", "SiI3*": "I to 1 Nb and 1 Si; Si to 1 Nb"}, "along_the_path": {"before": {"eV_against_the_top_on_the_structures_mesh": -0.02, "parting_Si2–I5_Å": 2.65, "bonded": "I to 1 Nb"}, "top": {"eV_against_the_top_on_the_structures_mesh": 0.0, "parting_Si2–I5_Å": 2.84, "bonded": "I to 2 Nb and 1 Si"}, "after": {"eV_against_the_top_on_the_structures_mesh": -1.09, "parting_Si2–I5_Å": 3.79, "bonded": "Si to 1 Si; I to 2 Nb and 1 Si"}}, "at_the_top": {"bonds_to_the_slab_Å": {"I5–Nb(s)": [3.01, 3.36], "I5–Si(s)": [3.12]}, "own_bonds_Å": {"I1–Si2": 2.56, "Si2–I3": 2.49, "Si2–I4": 2.55, "Si2–I5": 2.84}, "bader_charge_e": -0.38, "bader_charges_e": {"I1": -0.35, "Si2": 0.98, "I3": -0.39, "I4": -0.35, "I5": -0.28}, "work_function_eV": {"clean": 4.98, "with_it": 5.01}, "d_band_centre_of_the_bonded_atoms_when_clean_eV": 0.62, "largest_move_of_a_slab_atom_Å": 0.15, "wavenumbers_cm-1": "22i 12 17 22 23 36 44 54 59 62 85 93 266 299 345", "structure_Å": "I1 0.00 0.00 2.88; Si2 2.48 -0.48 3.29; I3 2.81 -0.85 5.74; I4 3.73 1.66 2.66; I5 3.57 -2.53 1.67; Nb(s) 3.81 -1.42 -1.11; Nb(s) 5.18 -4.27 -0.71; Si(s) 1.29 -2.49 -0.46"}}, "notes": ["SiI4* is taken as it lands from the gas, with no full bond from its Si to the slab. A form with one may be much lower, and may be the one in which it lands on another face.", "In RPBE the reactant lies above the free molecule at this structure, so that method's rates here mean little."], "doubts": ["Some of these results are doubtful; see the notes after them."], "notes_on_the_results": {"doubts": ["On PET-MAD the molecule broke as it landed in 33 of 112 tries, so it probably also has a faster way to split than this one."]}, "run_times": ["a search for a fragment's poses with the learned potential PET-MAD (92 atoms): 768 s on 16 vCPUs (AMD EPYC).", "a search for a step's saddles with the learned potential PET-MAD (92 atoms): 1,521 s on 16 vCPUs (AMD EPYC).", "rev-vdW-DF2 search for a saddle and its ends in our DFT code, with the learned potential PET-MAD choosing the steps, 2 runs (92 atoms): 1,220 to 2,735 s each on 16 vCPUs (Intel Xeon).", "rev-vdW-DF2 relaxation of a slab in our DFT code (87 atoms): 33 s on 16 vCPUs (AMD EPYC).", "rev-vdW-DF2 single point on a slab in our DFT code, with a search for lower electronic states, 3 runs (87 to 92 atoms): 26 to 355 s each on 16 vCPUs (AMD EPYC).", "r²SCAN+rVV10 single point on a slab in our DFT code, with a search for lower electronic states, 2 runs (87 to 92 atoms): 144 to 167 s each on 16 vCPUs (AMD EPYC).", "optB88-vdW single point on a slab in our DFT code, with a search for lower electronic states, 2 runs (87 to 92 atoms): 63 to 112 s each on 16 vCPUs (AMD EPYC, Intel Xeon).", "RPBE single point on a slab in our DFT code, with a search for lower electronic states, 2 runs (87 to 92 atoms): 45 to 49 s each on 16 vCPUs (AMD EPYC).", "searches for saddles and their ends with a learned potential, and not DFT (92 atoms): 42 s on one shared H100.", "rev-vdW-DF2 force constants of an adsorbate by finite differences in our DFT code (92 atoms): 494 s on 16 vCPUs (AMD EPYC)."]}